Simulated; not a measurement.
{"formula": "Mn6Fe2Co", "space_group": "P2_1/m", "property": "relaxed structure and formation energy", "method": {"name": "r²SCAN", "program": "dft", "known_error": "On magnetic metals in our tests, it missed measured formation enthalpies by 0.08 eV per atom and volumes by 2% on average. Its competing phases and elements may have used any of our builds. Put on one zero, their energies agreed within 0.13 meV per atom in nine of ten, but about one magnetic run in fifty ended in another state."}, "notes": ["A learned potential took the relaxation's first steps, and DFT finished it. No distortion of lower symmetry was looked for, except any that an order of spins or orbitals brings, so the crystal may be unstable against one.", "The hull is built from a list of measured and predicted phases of these elements, in the same method. Most of those were relaxed by a learned potential and then loosely by DFT, which in a few left the potential's cell as it was.", "In our tests the cohesive energies of 22 transition metals missed by 0.4 eV per atom on average, and a compound carries its elements' errors in proportion.", "The states at the Fermi level are averaged over about 0.1 eV.", "A label such as Mn1 counts that element's sites, in the structure's order.", "The formation energy is relative to antiferromagnetic δ-Mn (lower in r²SCAN than its usual form), ferromagnetic bcc Fe and ferromagnetic fcc Co (lower in r²SCAN than its usual form).", "Our list of phases has no other structure of this formula, so none was compared.", "r²SCAN puts the magnetic metals Cr, Fe and Co too low in energy beside many of their compounds, so one that has been made can seem unstable, most of all where that element is among its competing phases. In our tests, the formation energies of CoSb, Co₂P, Zr₂Co, HfCo₂, FeGe, FeSi and Cr₃Si lay about 0.1 to 0.2 eV per atom above measured ones, but those of Pt's alloys with Cr or Fe (CrPt₃, FePt, FePt₃ and Fe₃Pt) lay about as far below.", "r²SCAN can give a metal moments that are too large, or that the real one lacks, and can choose the wrong order.", "r²SCAN's large moments on Mn made several metals' volumes over 5% too large in our tests."], "caution": "Some of these results are doubtful; see the notes after them.", "values": {"formation_energy_eV_per_atom": 0.056, "energy_above_hull_meV_per_atom": 132, "cohesive_energy_eV_per_atom": 3.66, "band_gap_eV": 0.0, "states_at_fermi_level_per_eV_per_atom": 0.5, "unenhanced_sommerfeld_coefficient_mJ_per_K2_per_mol_of_atoms": 1.18, "density_g_per_cm3": 7.09, "volume_Å3_per_atom": 13.01, "magnetic_order": "antiferromagnetic", "kind_of_order_is_decided_in_this_method": true, "net_moment_μB_per_formula_unit": 0.0, "dimensions_of_bonding": 3, "is_polar": false, "nearest_neighbours_Å": {"Mn–Co": 2.49, "Mn–Mn": 2.55, "Fe–Fe": 2.56}, "neighbours": {"Mn1": "2 Co at 2.49 Å, 9 Mn at 2.56 to 2.74 Å and 1 Fe at 2.71 Å [cuboctahedron]", "Mn2": "9 Mn at 2.55 to 2.74 Å and 3 Fe (1 at 2.63 and 2 at 2.69 Å) [cuboctahedron]", "Mn3": "7 Mn (4 at 2.56, 2 at 2.68 and 1 at 2.70 Å), 2 Fe at 2.62 Å and 3 Co (1 at 2.64 and 2 at 2.73 Å) [cuboctahedron]", "Mn4": "8 Mn at 2.55 to 2.74 Å, 1 Co at 2.58 Å and 3 Fe (1 at 2.65 and 2 at 2.73 Å) [cuboctahedron]", "Mn5": "7 Mn at 2.56 to 2.75 Å, 3 Fe (2 at 2.58 and 1 at 2.72 Å) and 2 Co at 2.64 Å [cuboctahedron]", "Mn6": "2 Co at 2.56 Å, 4 Mn (1 at 2.56, 1 at 2.60 and 2 at 2.71 Å) and 6 Fe at 2.64 to 2.70 Å [cuboctahedron]", "Fe1 and Fe2": "2 Fe at 2.56 Å, 9 Mn at 2.58 to 2.73 Å and 1 Co at 2.60 to 2.73 Å [cuboctahedron]", "Co": "10 Mn at 2.49 to 2.73 Å and 2 Fe at 2.60 and 2.73 Å [cuboctahedron]"}, "shortest_distances_of_other_pairs_Å": {"Co–Co": 3.72}, "lowest_mixture_of_other_formulas": [{"formula": "Mn", "share_of_atoms": 0.444}, {"formula": "Mn2Co", "space_group": "I4/mmm", "share_of_atoms": 0.333, "formation_energy_eV_per_atom": -0.227, "structure_is_from": "our own calculations"}, {"formula": "Fe", "share_of_atoms": 0.222}], "energy_above_that_mixture_meV_per_atom": 132}, "structure": {"cell": {"a": 8.142, "b": 3.723, "c": 7.962, "beta": 103.99}, "sites": [["Mn", "2e", 0.0881, 0.25, 0.2688], ["Mn", "2e", 0.0916, 0.25, 0.6096], ["Mn", "2e", 0.0822, 0.25, 0.9458], ["Mn", "2e", 0.2539, -0.25, 0.5003], ["Mn", "2e", 0.413, 0.25, 0.3848], ["Mn", "2e", 0.5949, -0.25, -0.0566], ["Fe", "2e", 0.4223, 0.25, 0.7291], ["Fe", "2e", 0.7456, 0.25, 0.1667], ["Co", "2e", 0.7509, 0.25, 0.8253]], "relaxed_in": "r²SCAN", "before_relaxation": {"source": "a calculated one from the Alexandria database", "space_group": "P2_1/m", "cell": {"a": 6.565, "b": 3.946, "c": 7.436, "beta": 100.89}, "sites": [["Mn", "2e", 0.0553, 0.25, 0.2592], ["Mn", "2e", 0.0557, 0.25, 0.5946], ["Mn", "2e", 0.0556, 0.25, 0.924], ["Mn", "2e", 0.3909, 0.25, 0.4825], ["Mn", "2e", 0.3921, 0.25, 0.148], ["Mn", "2e", 0.7193, 0.25, 0.0362], ["Fe", "2e", 0.3899, 0.25, 0.8144], ["Fe", "2e", 0.7221, 0.25, 0.3717], ["Co", "2e", 0.7222, 0.25, 0.7038]]}}, "notes_on_the_results": {"notes": ["The crystal's relaxation moved far from the starting structure."]}, "run_times": {"relaxation_and_ground_state": ["The learned potential PET-OMat, first guess at the structure, which DFT may not use (18 atoms): 11 s on 4 vCPUs (AMD EPYC).", "r²SCAN single point, 8 runs (spin-polarised): from 68 s (18 atoms, 192 k-points, light settings) to 6.2 min (18 atoms, 240 k-points, light settings) on one H100 GPU, summing to 24 min.", "r²SCAN single point, 8 runs (spin-polarised, light settings): from 2.4 min (18 atoms, 180 k-points) to 15 min (36 atoms, 96 k-points) on 32 vCPUs (AMD EPYC), summing to 52 min.", "r²SCAN single point (18 atoms, 180 k-points, spin-polarised, light settings): 6.0 min on 4 vCPUs (Intel Xeon 6975P-C).", "r²SCAN relaxation, 4 runs (spin-polarised): from 5 s (18 atoms, 150 k-points, 3 steps) to 12 s (36 atoms, 80 k-points, 18 steps) on one H100 GPU, summing to 31 s.", "r²SCAN relaxation, 7 runs (spin-polarised): from 34 s (18 atoms, 160 k-points, 2 steps) to 5.2 min (36 atoms, 80 k-points, 15 steps) on 16 vCPUs, summing to 13 min.", "r²SCAN relaxation, 3 runs (18 atoms, 168 k-points, spin-polarised): from 2.4 min (2 steps) to 13 min (15 steps) on 4 vCPUs (Intel Xeon 6975P-C), summing to 18 min.", "r²SCAN single point, 25 runs (spin-polarised): from 43 s (18 atoms, 200 k-points, light settings) to 4.5 min (18 atoms, 180 k-points, light settings) on 4 vCPUs, summing to 41 min.", "r²SCAN single point, 31 runs (spin-polarised): from 14 s (18 atoms, 180 k-points, light settings) to 2.9 min (36 atoms, 192 k-points) on 16 vCPUs, summing to 18 min.", "r²SCAN single point, 4 runs (36 atoms, 100 k-points, spin-polarised, light settings): 3 to 4 s each on one H100 GPU, summing to 16 s.", "r²SCAN single point, with its SCF unconverged, 3 runs (18 atoms, spin-polarised, light settings): from 8.0 min to 12 min (both of those: 180 k-points) on 4 vCPUs, summing to 32 min.", "r²SCAN single point, with its SCF unconverged, 11 runs (spin-polarised, light settings): from 2.4 min (18 atoms, 240 k-points) to 9.0 min (36 atoms, 100 k-points) on 16 vCPUs (AMD EPYC), summing to 51 min.", "r²SCAN single point with band energies (18 atoms, 384 k-points, bands at 286 k-points, spin-polarised): 8 s on one H100 GPU.", "Together these used 56 vCPU-hours and 25 min of an H100."]}}